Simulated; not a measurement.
{"formula": "W", "space_group": "Im-3m", "property": "sound speeds, the Debye temperature, and rough estimates of the thermal conductivity", "method": {"name": "Christoffel's equation for sound, starting from the crystal as relaxed in PBEsol", "program": "dft", "run_in": "PBEsol", "by_quantity": ["Debye temperature, longitudinal speed of sound, transverse speed of sound: PBEsol, from the elastic constants"], "in_general": "The elastic constants, from strained cells in the ground state's own method, give the speeds and the Debye temperature. Cahill's model gives the conductivity of a glass, and Slack's formula a rough one for the crystal, with no scattering calculated and the anharmonicity guessed from Poisson's ratio. In our test on 51 measured crystals, with r²SCAN's elastic constants, Slack's was typically off by a factor of 2.6, either way. The ground state's own program gives the stresses. Our own scripts fit the elastic constants to them, and apply the published formulas."}, "structure": {"cell": {"a": 3.154}, "sites": [["W", "2a", 0, 0, 0]], "relaxed_in": "PBEsol", "starting_structure": "a measured one from the Crystallography Open Database"}, "values": {"longitudinal_sound_speed_of_a_polycrystal_in_km/s": 5.26, "shear_sound_speed_of_a_polycrystal_in_km/s": 2.86, "Debye_mean_of_the_sound_speeds_in_km/s": 3.19, "highest_sound_speed_in_any_direction_in_km/s": 5.34, "lowest_sound_speed_in_any_direction_in_km/s": 2.78, "acoustic_impedance_of_a_polycrystal_in_MRayl": 102.3, "Debye_temperature_from_the_elastic_constants_in_K": 379, "least_lattice_thermal_conductivity_at_300_K_by_Cahill's_model_in_W/(m_K)": 0.87, "lattice_thermal_conductivity_at_300_K_by_Slack's_formula_in_W/(m_K)": null}, "notes_on_the_results": {"notes": ["Sound, from the elastic constants by the DFT code's PBEsol: in a polycrystal 5.26 km/s lengthwise and 2.86 in shear, from a bulk modulus of 326 GPa, a shear modulus of 159 GPa and a density of 19.46 g/cm³. Its acoustic impedance is 102.3 MRayl.", "The three waves' speeds in km/s are 5.34, 2.78 and 2.78 along a. Over all directions they range from 2.78 to 5.34.", "Debye temperature: 379 K, from a mean speed of 3.19 km/s, which is over the single crystal's directions and weights the slowest waves most.", "Cahill's model gives 0.87 W/(m K) at 300 K for the conductivity that its lattice would have as a glass, which is roughly the least that it could have.", "In PBEsol it is a metal, whose electrons carry and scatter heat, so Slack's estimate is left out."]}, "run_times": {"this_calculation": ["PBEsol relaxation in a fixed cell for the elastic constants, 2 runs (1 atom, 30×30×30 k-mesh, 1 step): 6 to 11 s each on 4 vCPUs."]}}